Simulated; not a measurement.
{"formula": "Sc2Cu3Ga5", "space_group": "Cmc2_1", "property": "Bader charges", "method": {"name": "r²SCAN, with Bader's analysis of the density", "program": "our DFT code", "known_error": "In our tests on over 100 crystals, our DFT code's and VASP's mean charges of an element differed by 0.01 e in the median, and by about 0.3 e at most, in perchlorates, where our DFT code's match a calculation with all the electrons."}, "notes": ["Sites are numbered by element in the order of the structure's list, and are given only where an element's atoms differ by 0.05 e or more.", "A Bader charge is not an oxidation state: in a salt it's usually smaller, and in an alloy it also counts how the atoms share the space.", "Our own script averages the atoms' charges, and gives any maximum of the density on a bond between two like atoms of a non-metal or metalloid to those atoms.", "Electrons between the atoms, as in an electride, count as an atom's unless the density has a maximum there."], "structure": {"cell": {"a": 4.077, "b": 23.52, "c": 6.51}, "sites": [["Sc", "4a", 0, 0.0173, 0], ["Sc", "4a", 0, 0.3259, 0.022], ["Cu", "4a", 0, 0.1069, 0.732], ["Cu", "4a", 0, 0.276, 0.5313], ["Cu", "4a", 0, 0.4503, 0.7854], ["Ga", "4a", 0, 0.1015, 0.3414], ["Ga", "4a", 0, 0.2068, 0.8239], ["Ga", "4a", 0, 0.2097, 0.2348], ["Ga", "4a", 0, 0.3809, 0.4951], ["Ga", "4a", 0, 0.4499, 0.1773]], "relaxed_in": "r²SCAN", "starting_structure": "a calculated one from the Alexandria database"}, "values": {"mean_charges_e": {"Sc": 1.54, "Cu": -0.69, "Ga": -0.2}, "charges_of_unlike_sites_e": {"Cu1": -0.71, "Cu2": -0.58, "Cu3": -0.78, "Ga1": -0.3, "Ga2": -0.13, "Ga3": -0.22, "Ga4": 0.04, "Ga5": -0.41}, "mean_basin_volumes_Å3": {"Sc": 11.5, "Cu": 15.8, "Ga": 17.1}}, "ground_state": {"method": "r²SCAN", "program": "our DFT code", "energy_above_hull_meV_per_atom": 23, "magnetic_order": "none"}, "run_times": {"this_property": ["Our DFT code, r²SCAN single point with Bader charges (20 atoms, 336 k-points): 78 s on 16 vCPUs (Intel Xeon)."]}}